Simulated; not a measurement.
{"formula": "Sr3Al2Si2", "space_group": "Immm", "property": "surface energy and work function", "of": {"face": "(0 0 1)", "termination": "Sr, with Si at 0.88 Å beneath it as cut"}, "method": {"name": "r²SCAN on a slab", "program": "our DFT code", "known_error": "In our r²SCAN tests, work functions were 0.2 eV too low on average and up to 0.7 (37 faces of 16 crystals), and five elements' mean surface energies within 21% of measurement; compounds' are untested."}, "notes": ["The surface stress is rough: in our test on one face of a metal, it went from 0.8 to 1.9 N/m with the mesh and the thickness.", "The cut breaks 19.6 Sr–Sr (4.07 Å) and 9.8 Sr–Si (3.38 Å) bonds per nm², for the two new faces together.", "The slab is bare and stoichiometric. A learned potential (PET-OMat) chose its cut and starting positions, from which r²SCAN relaxed it. A reconstruction may have been missed, and no other thickness was tried."], "values": {"surface_energy_J_per_m2": 0.45, "work_function_eV": 1.79, "tensile_surface_stress_averaged_over_directions_N_per_m": 1.0, "outer_atoms_move_out_from_slab_middle_A": {"Sr": -0.01}}, "structure": {"cell": {"a": 4.206, "b": 4.85, "c": 19.185}, "sites": [["Sr", "2a", 0, 0, 0], ["Sr", "4j", 0.5, 0, 0.1848], ["Al", "4i", 0, 0, 0.4331], ["Si", "4j", 0.5, 0, 0.3612]], "relaxed_in": "r²SCAN", "starting_structure": "a measured one from the Crystallography Open Database", "slab": {"atoms": 14, "thickness_A": 19.2, "surface_cell": {"a": 4.21, "b": 4.85, "gamma": 90.0}}}, "ground_state": {"method": "r²SCAN", "program": "our DFT code", "energy_above_hull_meV_per_atom": 0, "magnetic_order": "none"}, "repeats": [{"of": "a slab", "report": ["VASP repeated this slab, with its atoms where our DFT code left them. Its figures, with our DFT code's in brackets, are: surface energy 0.45 J/m² (0.45 J/m²); surface stress 1.0 N/m (1.0 N/m); work function 1.79 eV (1.79 eV).", "Its runs were for 2 slabs together."]}], "run_times": {"this_property": ["The learned potential PET-OMat, first guess at the structure, which DFT may not use (7 atoms): 7 s on 4 vCPUs (Intel Xeon).", "The learned potential PET-OMat, screening and relaxations of candidate slabs, 3 runs (at most 112 atoms): from 27 s (1 face) to 87 s (13 faces) on 16 vCPUs (Intel Xeon), summing to 2.5 min.", "Our DFT code, r²SCAN relaxation in a fixed cell, 4 runs (cell with vacuum): from 11 s (14 atoms, 72 k-points, 4 steps) to 67 s (21 atoms, 36 k-points, 5 steps) on 16 vCPUs (AMD EPYC), summing to 2.9 min.", "Our DFT code, r²SCAN single point, 8 runs: from 19 s (14 atoms, 156 k-points, cell with vacuum) to 54 s (21 atoms, 78 k-points, cell with vacuum) on 16 vCPUs (AMD EPYC), summing to 4.3 min.", "Together these used 2.6 vCPU-hours.", "These runs were for 4 cuts of its faces together."]}}